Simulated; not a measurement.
{"formula": "BiCuO2", "space_group": "R-3m", "property": "spin–orbit splittings at the band edges", "method": {"name": "r²SCAN with spin–orbit coupling", "program": "dft", "known_error": "In our tests on 11 semiconductors with no atom heavier than tellurium, r²SCAN's split-off energies were typically 5% under the measured ones (in Carrier and Wei, arXiv:cond-mat/0403409), while its gaps are usually too narrow, and its spin splittings have had only one test against measurement (Sakano et al., arXiv:1205.3005)."}, "notes": ["The bands, and so the gap, were made self-consistent with spin–orbit coupling, with no atom moved.", "The crystal has an inversion, which with time reversal keeps every level twofold, so no band's spins are split.", "Coordinates of k are in the reciprocal axes of the conventional cell.", "The remaining notes are on the crystal's structure and ground state.", "r²SCAN binds monovalent Cu in oxides too weakly against divalent Cu and the metal, by about 0.1 eV for each Cu atom in our test against measurement. So it makes Cu₂O unstable against CuO and Cu, though the real one is stable.", "r²SCAN puts Cu's and Ag's filled d levels too high, so such a compound's gap is typically 0.8 to 1.5 eV too narrow, and can close.", "With spin–orbit coupling a gap in r²SCAN is usually too narrow, so it needn't be nearer the real one than the gap without."], "caution": "The crystal's structure or ground state is in some doubt; see the notes after the results.", "structure": {"cell": {"a": 3.719, "c": 17.231}, "sites": [["Bi", "3a", 0, 0, 0], ["Cu", "3b", 0, 0, 0.5], ["O", "6c", 0, 0, 0.3955]], "relaxed_in": "r²SCAN", "starting_structure": "a calculated one from the Alexandria database"}, "values": {"r²SCAN_gap_without_the_coupling_eV": 0.73, "r²SCAN_gap_with_the_coupling_eV": 0.37, "valence_top_at": "zone-boundary point k = (0, 0.5, 1)", "conduction_bottom_at": "Γ", "valence_spin_splitting_meV": 0, "valence_spin_splitting_coefficient_α_eV_Å": 0, "conduction_spin_splitting_meV": 0, "conduction_spin_splitting_coefficient_α_eV_Å": 0}, "ground_state": {"method": "r²SCAN", "program": "dft", "energy_above_hull_meV_per_atom": 141, "magnetic_order": "none"}, "notes_on_the_results": {"notes": ["Without the coupling, neither edge is a threefold level that lies clear of the other bands, so no split-off energy is given.", "The remaining notes are on the crystal's structure and ground state.", "Another structure of this formula, one from the Materials Project in space group P2_1/m, lies 92 meV per atom below the crystal."]}, "run_times": {"this_property": ["r²SCAN+SOC single point with band energies (4 atoms, 196 k-points, with a search for the band edges over many further k-points): 8 s on 4 vCPUs (Intel Xeon)."]}}